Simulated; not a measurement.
{"formula": "YbPd2Ge2", "space_group": "I4/mmm", "property": "surface energy and work function", "of": {"face": "(0 0 1)", "termination": "half a plane of Yb, with Ge at 1.22 Å beneath it as cut"}, "method": {"name": "r²SCAN on a slab", "program": "dft", "known_error": "In our r²SCAN tests, work functions were 0.2 eV too low on average and up to 0.7 (37 faces of 16 crystals), and five elements' mean surface energies within 21% of measurement; compounds' are untested."}, "notes": ["The surface stress is rough: in our test on one face of a metal, it went from 0.8 to 1.9 N/m with the mesh and the thickness.", "The cut leaves half of one plane on each side, and a face that ends in a whole plane can have very different values.", "The cut breaks 22.2 Yb–Ge (3.24 Å), 22.2 Yb–Pd (3.31 Å) and 5.6 Ge–Ge (2.45 Å) bonds per nm², for the two new faces together.", "The slab is bare and stoichiometric. A learned potential (PET-OMat) chose its cut and starting positions, from which r²SCAN relaxed it. A reconstruction may have been missed, and no other thickness was tried.", "The values leave out spin–orbit coupling.", "The remaining notes are on the crystal's structure and ground state.", "r²SCAN binds trivalent Yb too weakly, by about 0.6 eV for each Yb atom beyond its usual error, and divalent YbCl₂ by 0.4, in our tests against measurement. It also puts Yb's filled 4f levels too high, which narrows the gap of a compound of divalent Yb or closes it."], "caution": "The crystal's structure or ground state is in some doubt; see the notes after the results.", "values": {"surface_energy_J_per_m2": 1.25, "work_function_eV": 2.59, "tensile_surface_stress_averaged_over_directions_N_per_m": 0.6, "outer_atoms_move_out_from_slab_middle_A": {"Yb": -0.45}}, "structure": {"cell": {"a": 4.245, "c": 10.173}, "sites": [["Yb", "2a", 0, 0, 0], ["Pd", "4d", 0, 0.5, 0.25], ["Ge", "4e", 0, 0, 0.3796]], "relaxed_in": "r²SCAN", "starting_structure": "a calculated one from the Materials Project", "slab": {"atoms": 30, "thickness_A": 15.3, "surface_cell": {"a": 6.0, "b": 6.0, "gamma": 90.0}}}, "ground_state": {"method": "r²SCAN", "program": "dft", "energy_above_hull_meV_per_atom": 0, "magnetic_order": "none"}, "notes_on_the_results": {"notes": ["Another cut of this face gives 1.21 J/m², as the mean of its two sides.", "The remaining notes are on the crystal's structure and ground state.", "Spin–orbit coupling takes the ground state's density of states at the Fermi level from 0.83 to 1.36 per eV per atom. So large a change may come from a sharp peak, and is then unreliable."]}, "run_times": {"this_property": ["The learned potential PET-OMat, first guess at the structure, which DFT may not use (5 atoms): 9 s on 4 vCPUs (AMD EPYC).", "The learned potential PET-OMat, screening and relaxations of candidate slabs, 3 runs (at most 112 atoms): from 38 s (1 face) to 3.4 min (13 faces) on 16 vCPUs (AMD EPYC), summing to 4.8 min.", "r²SCAN relaxation in a fixed cell, 5 runs (cell with vacuum, 5 steps): from 20 s (15 atoms, 81 k-points) to 88 s (40 atoms, 36 k-points) on 16 vCPUs (AMD EPYC), summing to 4.8 min.", "r²SCAN single point, 6 runs: from 21 s (10 atoms, 1,053 k-points) to 94 s (30 atoms, 91 k-points, cell with vacuum) on 16 vCPUs (AMD EPYC), summing to 5.2 min.", "r²SCAN single point, 4 runs: from 21 s (5 atoms, 13×13×13 k-mesh) to 84 s (5 atoms, 2,275 k-points) on 4 vCPUs (AMD EPYC), summing to 3.6 min.", "Together these used 4.2 vCPU-hours.", "These runs were for 5 cuts of its faces together."]}}